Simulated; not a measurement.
{"formula": "CrMnNiGa", "space_group": "F-43m", "property": "orbital make-up of the electronic states", "method": {"name": "r²SCAN, with Löwdin's projections of the states", "program": "our DFT code", "known_error": "In our tests on 61 crystals, our DFT code and VASP agreed within 0.05 eV on a centre and 1 point on a share nine times in ten, but another choice of orbitals often changes a share by 10 to 60% of itself, and typically moves a centre by 0.1 eV, or by 0.3 for an early metal's d and 0.7 for a metal's p."}, "notes": ["Our DFT code projects the states on free atoms' orbitals, made orthogonal by Löwdin's method, and our own script averages over energy, so counts and shares are approximate.", "A shell's centre is the mean energy of the middle 80% of its filled states, over all its element's atoms, and its marks are the means around their 10% and 90% points. Its count includes its share of the bonds, so a formally empty shell has one too.", "Energies are from the Fermi level, and states are counted down to −12 eV, or −17 for Cr 3d, Ga 4s and Ga 4p. A shell may have gaps between its marks, so its centre is a mean and needn't be a level. Weight in a distant band can pull a mark far out, and the centre too.", "Densities of states are of both spins, and are converged to about 5%, except beside narrow peaks and in dips. Those at the Fermi level are averaged over about 0.1 eV, so beside a steep edge they take in its tail.", "The rest of the states lies in shells that aren't named, such as most elements' outer s, or in no orbital, as between the atoms. Most metals' empty p shells aren't projected on, so their neighbours' counts and shares take in part of that weight.", "The remaining notes are on the crystal's structure and ground state.", "r²SCAN puts the magnetic metals Cr, Fe and Co too low in energy beside many of their compounds, so one that has been made can seem unstable, most of all where that element is among its competing phases.", "r²SCAN can give a metal moments that are too large, or that the real one lacks, and can choose the wrong order."], "values": {"filled_shells": {"Cr 3d": {"electrons_per_atom": 5.2, "centre_eV": -2.52, "lower_mark_eV": -4.7, "upper_mark_eV": -0.9}, "Mn 3d": {"electrons_per_atom": 5.6, "centre_eV": -3.25, "lower_mark_eV": -4.8, "upper_mark_eV": -1.6}, "Ni 3d": {"electrons_per_atom": 8.8, "centre_eV": -2.61, "lower_mark_eV": -4.1, "upper_mark_eV": -1.5}, "Ga 4s": {"electrons_per_atom": 1.3, "centre_eV": -7.63, "lower_mark_eV": -9.5, "upper_mark_eV": -2.8}, "Ga 4p": {"electrons_per_atom": 2.8, "centre_eV": -3.84, "lower_mark_eV": -6.3, "upper_mark_eV": -1.1}}, "states_at_the_fermi_level_per_eV_per_atom": 0.63, "mean_states_per_eV_per_atom_in_ranges_from_the_fermi_level": {"−1.5 to 0 eV": 0.46, "−0.3 to 0 eV": 0.42, "0 to 0.3 eV": 0.78, "0 to 1.5 eV": 0.64}, "shares_at_the_fermi_level_percent": {"Cr 3d": 39, "Ni 3d": 34, "Mn 3d": 10, "Ga 4p": 10, "Ga 4s": 1, "the rest": 7}, "states_at_the_fermi_level_per_eV_per_atom_of_its_element": {"Cr 3d": 0.97, "Mn 3d": 0.25, "Ni 3d": 0.84, "Ga 4s": 0.022, "Ga 4p": 0.25}}, "structure": {"cell": {"a": 5.895}, "sites": [["Cr", "4a", 0, 0, 0], ["Mn", "4c", 0.25, 0.25, 0.25], ["Ni", "4b", 0.5, 0.5, 0.5], ["Ga", "4d", 0.75, 0.75, 0.75]], "relaxed_in": "r²SCAN", "starting_structure": "a calculated one from the Alexandria database"}, "ground_state": {"method": "r²SCAN", "program": "our DFT code", "energy_above_hull_meV_per_atom": 54, "magnetic_order": "ferrimagnetic"}, "notes_on_the_results": {"notes": ["Within 1.5 eV of the Fermi level the density of states, per eV and atom and averaged over about 0.1 eV, is highest (1.19) at the upper end of that range. Within 1.5 eV of the Fermi level it is lowest (0.29) at −0.45 eV."]}, "run_times": {"this_property": ["Our DFT code, r²SCAN single point with density of states (4 atoms, 10×10×10 k-mesh, 19×19×19 k-mesh for the density of states, spin-polarised): 51 s on 4 vCPUs (AMD EPYC)."]}}